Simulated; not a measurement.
{"formula": "Mg3(BO3)2", "space_group": "R-3c", "property": "orbital make-up of the electronic states", "method": {"name": "r²SCAN, with Löwdin's projections of the states", "program": "our DFT code", "known_error": "In our tests on 61 crystals, our DFT code and VASP agreed within 0.05 eV on a centre and 1 point on a share nine times in ten, but another choice of orbitals often changes a share by 10 to 60% of itself, and typically moves a centre by 0.1 eV, or by 0.3 for an early metal's d and 0.7 for a metal's p."}, "notes": ["Our DFT code projects the states on free atoms' orbitals, made orthogonal by Löwdin's method, and our own script averages over energy, so counts and shares are approximate.", "A shell's centre is the mean energy of the middle 80% of its filled states, over all its element's atoms, and its marks are the means around their 10% and 90% points. Its count includes its share of the bonds, so a formally empty shell has one too.", "What a shell has below the lowest energy that is counted, as in the 2s bands of N, O and F, is left out, so its count can be short.", "Energies are from the valence-band top, and states are counted down to −12 eV. A shell may have gaps between its marks, so its centre is a mean and needn't be a level. Weight in a distant band can pull a mark far out, and the centre too.", "The shares of the highest filled and the lowest empty state are means over any states that are degenerate with them. Those within 0.3 eV can differ, since a flatter band nearby can outweigh that state.", "The remaining notes are on the crystal's structure and ground state.", "The gap in r²SCAN is typically 20 to 30% too narrow, by our tests."], "caution": "Some of these results are doubtful; see the notes after them.", "values": {"filled_shells": {"B 2p": {"electrons_per_atom": 1.0, "centre_eV": -4.81, "lower_mark_eV": -6.1, "upper_mark_eV": -2.7}, "O 2p": {"electrons_per_atom": 5.2, "centre_eV": -3.03, "lower_mark_eV": -6.1, "upper_mark_eV": -0.7}}, "shares_within_0.3_eV_of_the_valence_band_top_percent": {"O 2p": 98, "B 2p": 1, "the rest": 1}, "shares_within_0.3_eV_of_the_conduction_band_bottom_percent": {"B 2p": 6, "O 2p": 5, "the rest": 89}, "shares_of_the_highest_filled_state_percent": {"O 2p": 99, "the rest": 1}, "shares_of_the_lowest_empty_state_percent": {"B 2p": 4, "O 2p": 2, "the rest": 93}}, "structure": {"cell": {"a": 8.016, "c": 10.94}, "sites": [["Mg", "18e", 0.3523, 0, 0.25], ["B", "12c", 0, 0, 0.1207], ["O", "36f", 0.0188, 0.1791, 0.3833]], "relaxed_in": "r²SCAN", "starting_structure": "a guess, made by putting other elements into another crystal's structure, and relaxing or resizing it with learned potentials"}, "ground_state": {"method": "r²SCAN", "program": "our DFT code", "energy_above_hull_meV_per_atom": 172, "magnetic_order": "none"}, "notes_on_the_results": {"notes": ["The rest of the states lies in shells that aren't named, such as most elements' outer s, or in no orbital, as between the atoms. At the conduction-band bottom it is so large that the named shells are a poor description. Most metals' empty p shells aren't projected on, so their neighbours' counts and shares take in part of that weight.", "The remaining notes are on the crystal's structure and ground state.", "The crystal lies 172 meV per atom above another structure of this formula, a measured one (COD 9011448) in space group Pnnm."]}, "run_times": {"this_property": ["Our DFT code, r²SCAN single point with density of states (22 atoms, 5×5×5 k-mesh, 10×10×10 k-mesh for the density of states): 17 s on 16 vCPUs (AMD EPYC)."]}}